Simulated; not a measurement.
{"formula": "SnS", "space_group": "Cmcm", "property": "core-level binding energy in X-ray photoemission", "of": {"line": "Sn 3d5/2"}, "method": {"name": "HSE06 without the valence electrons' spin–orbit coupling, with a core electron taken out of one atom in a supercell of 48 atoms, and the valence electrons relaxed (ΔSCF)", "program": "dft", "known_error": "In our tests without moments, this calculation in HSE06 put 15 measured lines of elements past Ti too low by 0.4 to 2.8 eV, so only differences between one element's crystals should be set against measurements."}, "notes": ["The hole leaves the supercell charged. The DFT code adds 0.12 eV for its periodic images, with the electrons' permittivity of 12.1 to 20.4 that it gives in r²SCAN.", "Counted from the valence band's top, an energy tells as much of that top as of the atom's charge, and a spectrum that is counted from the Fermi level would lie higher.", "The energies are the calculation's own, with no measured line to set their scale. In the supercell, the DFT code's search for a lower state of the electrons was off. Satellites, vibrations and surfaces are left out.", "The remaining notes are on the crystal's structure and ground state.", "A real form can lie above another if it is made at high pressure or temperature. DFT can also misrank two forms, as r²SCAN puts rutile above anatase, and hcp Co above bcc."], "caution": "The crystal's structure or ground state is in some doubt; see the notes after the results.", "values": {"binding_energy_from_the_valence_band_top_eV": 483.13, "counted_from": "the valence band's top"}, "structure": {"cell": {"a": 4.062, "b": 11.565, "c": 4.063}, "sites": [["Sn", "4c", 0, 0.1251, 0.25], ["S", "4c", 0, 0.3476, 0.25]], "relaxed_in": "r²SCAN+rVV10", "starting_structure": "a calculated one from the Materials Project"}, "ground_state": {"method": "r²SCAN+rVV10", "program": "dft", "energy_above_hull_meV_per_atom": 23, "magnetic_order": "none"}, "notes_on_the_results": {"notes": ["The same calculation in plain r²SCAN gives 485.68 eV. Part of that difference is the core's own, and alike in all of the element's crystals.", "The energies include +0.22 eV, by which a finer search of the k-points moves their zero in the ground state's own functional.", "The remaining notes are on the crystal's structure and ground state.", "The crystal lies 23 meV per atom above another structure of this formula, a measured one (COD 8104281) in space group Pnma.", "In r²SCAN+rVV10, a gap as narrow as this crystal's is often half the real one, or less."]}, "run_times": {"this_property": ["HSE06 single point (4 atoms, 96 k-points): 5 s on 16 vCPUs (AMD EPYC).", "r²SCAN DFPT permittivity and Born charges with their ground state (4 atoms, 324 k-points, 324-point k-mesh for the density and further k-points of its own for the field's response): 11 s on 16 vCPUs (AMD EPYC).", "pydefect, image-charge correction: 1 s on 4 vCPUs (AMD EPYC).", "HSE06 ΔSCF core-level binding energy from a ground state and a spin-polarised core-hole run (48 atoms, 2×2×2 k-mesh): 15 min on 32 vCPUs (AMD EPYC).", "r²SCAN+rVV10 single point (4 atoms, 96 k-points): 3 s on 4 vCPUs (AMD EPYC).", "r²SCAN single point (4 atoms, 96 k-points): 4 s on 4 vCPUs (AMD EPYC).", "r²SCAN ΔSCF core-level binding energy from a ground state and a spin-polarised core-hole run (48 atoms, 2×2×2 k-mesh): 43 s on 16 vCPUs (AMD EPYC).", "Together these used 8.4 vCPU-hours."]}}